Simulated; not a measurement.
{"formula": "Ti3SnB", "space_group": "P6_3/mmc", "property": "Bader charges", "method": {"name": "r²SCAN, with Bader's analysis of the density", "program": "our DFT code", "known_error": "In our tests on over 100 crystals, our DFT code's and VASP's mean charges of an element differed by 0.01 e in the median, and by about 0.3 e at most, in perchlorates, where our DFT code's match a calculation with all the electrons."}, "notes": ["A Bader charge is not an oxidation state: in a salt it's usually smaller, and in an alloy it also counts how the atoms share the space.", "Our own script averages the atoms' charges, and gives any maximum of the density on a bond between two like atoms of a non-metal or metalloid to those atoms.", "Electrons between the atoms, as in an electride, count as an atom's unless the density has a maximum there.", "The values leave out spin–orbit coupling."], "values": {"mean_charges_e": {"Ti": 1.13, "Sn": -1.57, "B": -1.84}, "mean_basin_volumes_Å3": {"Ti": 11.6, "Sn": 29.5, "B": 13.4}}, "structure": {"cell": {"a": 6.036, "c": 4.931}, "sites": [["Ti", "6h", 0.8294, 0.6588, 0.25], ["Sn", "2c", "1/3", "2/3", 0.25], ["B", "2a", 0, 0, 0]], "relaxed_in": "r²SCAN", "starting_structure": "a calculated one from the Alexandria database"}, "ground_state": {"method": "r²SCAN", "program": "our DFT code", "energy_above_hull_meV_per_atom": 39, "magnetic_order": "none"}, "run_times": {"this_property": ["Our DFT code, r²SCAN single point with Bader charges (10 atoms, 640 k-points): 16 s on 4 vCPUs (AMD EPYC)."]}}